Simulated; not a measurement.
{"formula": "YNi2B2C", "space_group": "I4/mmm", "property": "sound speeds, the Debye temperature, and rough estimates of the thermal conductivity", "method": {"name": "Christoffel's equation for sound, starting from the crystal as relaxed in rev-vdW-DF2", "program": "VASP 6.6.1", "run_in": "rev-vdW-DF2", "by_quantity": ["Debye temperature, longitudinal speed of sound, transverse speed of sound: rev-vdW-DF2, from the elastic constants"], "in_general": "The elastic constants, from strained cells in the ground state's own method, give the speeds and the Debye temperature. Cahill's model gives the conductivity of a glass, and Slack's formula a rough one for the crystal, with no scattering calculated and the anharmonicity guessed from Poisson's ratio. In our test on 51 measured crystals, with r²SCAN's elastic constants, Slack's was typically off by a factor of 2.6, either way. The ground state's own program gives the stresses. Our own scripts fit the elastic constants to them, and apply the published formulas."}, "values": {"longitudinal_sound_speed_of_a_polycrystal_in_km/s": 6.86, "shear_sound_speed_of_a_polycrystal_in_km/s": 3.5, "Debye_mean_of_the_sound_speeds_in_km/s": 3.89, "highest_sound_speed_in_any_direction_in_km/s": 7.47, "lowest_sound_speed_in_any_direction_in_km/s": 3.18, "acoustic_impedance_of_a_polycrystal_in_MRayl": 42.3, "Debye_temperature_from_the_elastic_constants_in_K": 525, "least_lattice_thermal_conductivity_at_300_K_by_Cahill's_model_in_W/(m_K)": 1.27, "lattice_thermal_conductivity_at_300_K_by_Slack's_formula_in_W/(m_K)": null}, "structure": {"cell": {"a": 3.531, "c": 10.362}, "sites": [["Y", "2a", 0, 0, 0], ["Ni", "4d", 0, 0.5, 0.25], ["B", "4e", 0, 0, 0.356], ["C", "2b", 0, 0, 0.5]], "relaxed_in": "rev-vdW-DF2", "starting_structure": "a calculated one from the Materials Project"}, "notes_on_the_results": {"notes": ["Sound, from the elastic constants by VASP's rev-vdW-DF2: in a polycrystal 6.86 km/s lengthwise and 3.50 in shear, from a bulk modulus of 190 GPa, a shear modulus of 75.7 GPa and a density of 6.17 g/cm³. Its acoustic impedance is 42.3 MRayl.", "The three waves' speeds in km/s are 6.82, 4.59 and 3.18 along a; 6.66, 3.18 and 3.18 along c. Over all directions they range from 3.18 to 7.47.", "Debye temperature: 525 K, from a mean speed of 3.89 km/s, which is over the single crystal's directions and weights the slowest waves most.", "Cahill's model gives 1.27 W/(m K) at 300 K for the conductivity that its lattice would have as a glass, which is roughly the least that it could have.", "In rev-vdW-DF2 it is a metal, whose electrons carry and scatter heat, so Slack's estimate is left out."]}, "run_times": {"this_calculation": ["The learned potential PET-OMat, finite-difference Hessian to precondition DFT's relaxation, 4 runs (6 atoms): 9 s each on 4 vCPUs (AMD EPYC), summing to 36 s.", "VASP, rev-vdW-DF2 relaxation in a fixed cell for the elastic constants, 4 runs (6 atoms, 19×19×19 k-mesh): from 25 min to 66 min (both of those: 3 steps) on 16 vCPUs (AMD EPYC), summing to 3.6 h.", "Together these used 58 vCPU-hours."]}}